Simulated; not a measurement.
{"formula": "SrCa8As6", "space_group": "R-3", "property": "self-trapping of a carrier as a small polaron", "of": {"carrier": "electron"}, "method": {"name": "r²SCAN+rVV10 supercell at one k-point, searched from several distortions in PBEsol, with the carrier's self-interaction avoided by taking its energy from an orbital of the distorted, neutral cell and its forces from a run with a twentieth of it, and corrected for the cell's size", "program": "VASP 6.6.1, with our DFT code for the permittivities, and pydefect 0.10.1 for the correction", "known_error": "In 34 cases in oxides and halides, of which only three were free holes, it agreed with measurement on whether a carrier traps itself."}, "notes": ["The remaining notes are on the crystal's structure and ground state.", "The gap in r²SCAN+rVV10 is typically 20 to 30% too narrow, by our tests."], "values": {"trapping_energy_eV": null}, "structure": {"cell": {"a": 8.282, "c": 21.805}, "sites": [["Sr", "3a", 0, 0, 0], ["Ca", "6c", 0, 0, 0.333], ["Ca", "18f", 0.0006, 0.335, 0.7816], ["As", "18f", 0.0008, 0.3375, 0.9224]], "relaxed_in": "r²SCAN+rVV10", "starting_structure": "a calculated one from the Alexandria database"}, "ground_state": {"method": "r²SCAN+rVV10", "program": "our DFT code", "energy_above_hull_meV_per_atom": 20, "magnetic_order": "none"}, "notes_on_the_results": {"notes": ["The supercell has 60 atoms, and its images lie 12.0 Å apart. In that cell, at one mean-value k-point, away from Γ, VASP relaxed three starting distortions with PBEsol, in which none gave a state that counts as trapped, and then the likeliest of them with r²SCAN+rVV10. In r²SCAN+rVV10, at that k-point, the undistorted cell's lowest empty orbital is 79% on Ca, 15% on As and 7% on Sr, counting only what lies within spheres about the atoms, which would miss much of it if it is s-like. The electron's level is the energy of the lowest empty orbital of the distorted, neutral cell.", "Self-trapping energy: not settled, since the electron keeps mostly to one part of the cell, but no two atoms hold a fifth of its orbital, which is the least that counts as localised here.", "No starting structure that finished left the electron localised."]}, "run_times": {"this_property": ["Our DFT code, r²SCAN single point, 2 runs (15 atoms): 11 s (3×3×3 k-mesh) and 18 s (98 k-points) on 4 vCPUs (AMD EPYC).", "Our DFT code, r²SCAN single point with band energies, 2 runs (15 atoms, 3×3×3 k-mesh): 10 s (bands at 31 k-points) and 11 s (bands at 44 k-points) on 16 vCPUs (AMD EPYC).", "Our DFT code, r²SCAN single point with band energies (15 atoms, 3×3×3 k-mesh, bands at 7 k-points): 15 s on 4 vCPUs (AMD EPYC).", "Our DFT code, r²SCAN DFPT Γ-point phonons, permittivity and Born charges with their ground state (15 atoms, 50 k-points, further k-points of its own for the field's response): 70 s on 16 vCPUs (Intel Xeon)."]}}